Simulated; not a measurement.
{"formula": "FePt", "space_group": "P4/mmm", "property": "dilute substitutional solute", "of": {"solute": "Ba"}, "method": {"name": "r²SCAN supercell, relaxed in a fixed cell and corrected for its strain", "program": "dft", "known_error": "In pure non-magnetic metals, plain r²SCAN missed 22 measured heats of solution by 0.13 eV on average and up to 0.5, 32 changes of volume by 0.6 Å³ and up to 3.8, with transition metals' the worst, and 18 bindings with a vacancy by 0.07 eV and up to 0.2, and all three heats at saturation were 0.3 to 0.7 eV too high; no compound was checked; no magnet was checked in this functional."}, "notes": ["One atom of Ba took the place of one of Fe or Pt in a ferromagnetic supercell of 64 atoms that repeats every 10.7 Å, and the atoms were relaxed in the fixed cell. Each of two unlike sites was calculated.", "No site between the atoms was calculated. Each relaxation kept its starting symmetry, so a lower form with less would have been missed. Zero-point motion and the entropy of vibrations are left out.", "The values leave out spin–orbit coupling.", "The remaining notes are on the crystal's structure and ground state.", "r²SCAN can give a metal moments that are too large, or that the real one lacks, and can choose the wrong order."], "caution": "Some of these results are doubtful; see the notes after them.", "structure": {"cell": {"a": 2.732, "c": 3.726}, "sites": [["Fe", "1a", 0, 0, 0], ["Pt", "1d", 0.5, 0.5, 0.5]], "relaxed_in": "r²SCAN", "starting_structure": "a measured one from the Crystallography Open Database"}, "values": {"replaces": "Fe", "heat_of_solution_from_its_element_eV": 3.27, "chemical_potential_of_the_replaced_atom_for_that_heat_from_its_element_eV": -0.43, "heat_of_solution_at_saturation_eV": 5.01, "change_of_volume_Å3_per_solute_atom": 21.6}, "ground_state": {"method": "r²SCAN", "program": "dft", "energy_above_hull_meV_per_atom": 0, "magnetic_order": "ferromagnetic"}, "notes_on_the_results": {"notes": ["Its heat of solution on Fe is 3.27 eV, counted from bcc Ba (space group Im-3m). That is for the growth of the host that favours the solute most, with a chemical potential, counted from the element at 0 K, of −0.43 eV for Fe, in equilibrium with solid Fe₃Pt₅ from Alexandria. It would be 4.51 eV on Pt, in the growth that favours each. So those differences aren't site preferences. In a growth in which the host is poorest in Fe, the Ba prefers the site of Fe to that of Pt by 1.59 eV. In a growth in which the host is poorest in Pt, the Ba prefers the site of Fe to that of Pt by 0.88 eV. At saturation the heat on Fe is 5.01 eV, with chemical potentials, counted from the elements at 0 K, of −1.38 eV for Ba and −0.07 eV for Fe, in equilibrium with solid BaPt₂ from the Materials Project and solid Fe₃Pt from Alexandria. That heat depends on how stable solid Fe₃Pt really is, for which only a predicted structure was used. The higher that is, the less dissolves.", "Relaxing moves the nearest atoms: 8 Pt by 0.15 Å outwards on average; 4 Fe by 0.20 Å outwards on average. By the cell's stress and the host's bulk modulus, each atom of Ba would swell the crystal by 21.6 Å³, or 155% of a mean atom's volume. For the fixed cell's strain, 0.23 eV has been taken off its energy there. For so large a misfit, larger cells changed the heats by up to 0.2 eV in our tests. The Ba has next to no moment. It changes the crystal's net moment by −3.74 μB."]}, "run_times": {"this_property": ["Choice of a supercell: 3 s on 16 vCPUs (Intel Xeon).", "r²SCAN single point, 3 runs (2 atoms, 6,144 k-points, spin-polarised): 12 to 16 s each on 4 vCPUs (AMD EPYC), summing to 43 s.", "r²SCAN single point, 3 runs (64 atoms, 192 k-points, spin-polarised): 3.1 to 3.4 min each on 16 vCPUs (AMD EPYC), summing to 9.7 min.", "r²SCAN relaxation in a fixed cell, 4 runs (64 atoms, 16 k-points, spin-polarised): from 77 s (5 steps) to 1.7 min (7 steps) on 16 vCPUs (AMD EPYC), summing to 5.7 min.", "Together these used 4.2 vCPU-hours.", "Its runs, timed or not, include those on the perfect crystal, but not any shared ones behind its elements' energies and its competing phases."]}}